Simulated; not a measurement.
{"formula": "VCr4Mn5", "space_group": "P4/mmm", "property": "magnetic ground state among collinear orders", "method": {"name": "r²SCAN", "program": "dft", "known_error": "On metals of V to Ni other than oxides and halides in our tests, it told rightly whether a magnet has a net moment or is an antiferromagnet in 82 of 96, made strong magnets' net moments 14% too large on average, and gave moments to 13 of 22 that have no magnetic order. Its competing phases and elements may have used any of our builds. Put on one zero, their energies agreed within 0.13 meV per atom in nine of ten, but about one magnetic run in fifty ended in another state."}, "notes": ["The moments are spins alone, and a site's is that within a sphere whose radius is about 0.4 of its atom's shortest bond.", "A label such as Cr1 counts that element's sites, in the structure's order.", "The polarisation is averaged over about 0.1 eV.", "Moments that are too large can reverse the polarisation's sign, as they do in iron.", "r²SCAN puts the magnetic metals Cr, Fe and Co too low in energy beside many of their compounds, so one that has been made can seem unstable, most of all where that element is among its competing phases.", "In our tests r²SCAN made most magnetic metals' net moments too large, a few by over half. A weak moment can be several times too large, and even a large one may not be real.", "r²SCAN's large moments on Cr or Mn made several metals' volumes over 5% too large in our tests."], "caution": "Some of these results are doubtful; see the notes after them.", "values": {"magnetic_order": "ferrimagnetic", "kind_of_order_is_decided_in_this_method": true, "net_moment_μB_per_formula_unit": 3.2, "magnetisation_T": 0.27, "site_moments_μB": {"V": -2.07, "Cr1": -2.93, "Cr2": -2.89, "Mn1": 3.72, "Mn2": 3.37, "Mn3": 3.69}, "spin_polarisation_at_fermi_level_percent": 21, "list_of_orders": [{"order": "the ground state's order (spins opposed in all of the Mn2–V pairs at 2.61 Å, all of the Cr1–Mn3 pairs at 2.62 Å, all of the Cr2–Mn1 pairs at 2.63 Å and all of the Cr2–Mn3 pairs at 2.64 Å)", "energy_meV_per_magnetic_atom": 0}, {"order": "spins opposed in all of the Cr1–Mn3 pairs at 2.62 Å, all of the Cr2–Mn1 pairs at 2.63 Å and all of the Cr2–Mn3 pairs at 2.64 Å (no moment on V)", "energy_meV_per_magnetic_atom": 96}, {"order": "spins opposed in all of the Mn2–V pairs at 2.61 Å, all of the Cr1–Mn3 pairs at 2.62 Å, half of the Cr2–Mn1 pairs at 2.63 Å and half of the Cr2–Mn3 pairs at 2.64 Å", "energy_meV_per_magnetic_atom": 150}]}, "structure": {"cell": {"a": 3.043, "c": 15.121}, "sites": [["V", "1a", 0, 0, 0], ["Cr", "2g", 0, 0, 0.1993], ["Cr", "2g", 0, 0, 0.3996], ["Mn", "1d", 0.5, 0.5, 0.5], ["Mn", "2h", 0.5, 0.5, 0.0972], ["Mn", "2h", 0.5, 0.5, 0.2986]], "relaxed_in": "r²SCAN", "starting_structure": "a calculated one from the Alexandria database"}, "ground_state": {"method": "r²SCAN", "program": "dft", "energy_above_hull_meV_per_atom": 7}, "notes_on_the_results": {"notes": ["By their coarse meshes of k-points, the list's energies can be several meV off.", "Spins are opposed in all of the Mn2–V pairs at 2.61 Å and in all of the Cr1–Mn3 pairs at 2.62 Å.", "This is the lowest state found from 93 collinear starts. The list's distances and energies, per V or Cr or Mn atom, are from rougher runs with fewer k-points, on the structure relaxed from parallel spins. Some spins of a parallel start turned over by themselves, so there is no relaxed parallel state to compare with. The list leaves out further states, from +160 up."]}}